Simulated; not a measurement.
{"formula": "GaAl4", "space_group": "I4/mmm", "property": "relaxed structure and formation energy", "method": {"name": "r²SCAN", "program": "dft", "known_error": "On alloys and other crystals with few anions or none in our tests, it missed measured formation enthalpies by 0.05 eV per atom and volumes by 1.5% on average. Its competing phases and elements may have used any of our builds. Put on one zero, their energies agreed within 0.13 meV per atom in nine of ten, but about one magnetic run in fifty ended in another state."}, "notes": ["A learned potential took the relaxation's first steps, and DFT finished it. No distortion of lower symmetry was looked for, except any that an order of spins or orbitals brings, so the crystal may be unstable against one.", "The hull is built from a list of measured and predicted phases of these elements, in the same method. Most of those were relaxed by a learned potential and then loosely by DFT, which in a few left the potential's cell as it was.", "The states at the Fermi level are averaged over about 0.1 eV.", "A label such as Al1 counts that element's sites, in the structure's order.", "The formation energy is relative to α-Ga and fcc Al."], "structure": {"cell": {"a": 2.865, "c": 19.669}, "sites": [["Ga", "2a", 0, 0, 0], ["Al", "4e", 0, 0, 0.2004], ["Al", "4e", 0, 0, 0.3984]], "relaxed_in": "r²SCAN", "before_relaxation": {"source": "a calculated one from the Alexandria database", "space_group": "I4/mmm", "cell": {"a": 2.951, "c": 19.299}, "sites": [["Ga", "2a", 0, 0, 0], ["Al", "4e", 0, 0, 0.2006], ["Al", "4e", 0, 0, 0.3981]]}}, "values": {"formation_energy_eV_per_atom": 0.037, "energy_above_hull_meV_per_atom": 37, "cohesive_energy_eV_per_atom": 3.4, "band_gap_eV": 0.0, "states_at_fermi_level_per_eV_per_atom": 0.38, "unenhanced_sommerfeld_coefficient_mJ_per_K2_per_mol_of_atoms": 0.9, "density_g_per_cm3": 3.65, "volume_Å3_per_atom": 16.15, "magnetic_order": "none", "dimensions_of_bonding": 3, "is_polar": false, "nearest_neighbours_Å": {"Al–Al": 2.81, "Ga–Al": 2.85}, "neighbours": {"Ga": "8 Al at 2.85 Å and 4 Ga at 2.87 Å [cuboctahedron]", "Al1": "12 Al (8 at 2.81 and 4 at 2.87 Å) [cuboctahedron]", "Al2": "8 Al (4 at 2.81 and 4 at 2.87 Å) and 4 Ga at 2.85 Å [cuboctahedron]"}, "lowest_mixture_of_other_formulas": [{"formula": "Al", "share_of_atoms": 0.8}, {"formula": "Ga", "share_of_atoms": 0.2}], "energy_above_that_mixture_meV_per_atom": 37}, "notes_on_the_results": {"notes": ["Another structure of this formula, one from Alexandria in space group R-3m, lies 1 meV per atom below the crystal, which counts as a tie, and has nearly the same volume.", "No moments survive from a start with parallel spins."]}, "run_times": {"relaxation_and_ground_state": ["The learned potential PET-MAD, first guess at the structure, which DFT may not use (5 atoms): 20 s on 4 vCPUs (AMD EPYC).", "r²SCAN single point, 4 runs (5 atoms): from 5 s (400 k-points, light settings) to 9 s (1,152 k-points) on 4 vCPUs (AMD EPYC), summing to 29 s.", "r²SCAN relaxation (5 atoms, 484 k-points, 18 steps): 22 s on 4 vCPUs (AMD EPYC).", "r²SCAN single point with band energies (5 atoms, 675 k-points, bands at 245 k-points): 10 s on 4 vCPUs (AMD EPYC).", "Together these used 5.4 vCPU-minutes."]}}